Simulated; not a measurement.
{"formula": "Fe2CoSn3", "space_group": "Cmmm", "property": "electric field gradients and quadrupole couplings", "method": {"name": "r²SCAN", "program": "dft", "known_error": "In our tests on 74 crystals, none a known magnet or with a U, 83 quadrupole couplings lay typically 10% from the measured ones, but small ones can be far off, and in four salts with nearly degenerate d orbitals Fe's Mössbauer splittings were mostly 1.6 to 3 times too large."}, "notes": ["The gradients are for atoms at rest. Vzz is the tensor's principal value of largest size. A coupling is the size of eQVzz/h, for the isotope's tabulated quadrupole moment Q (Stone, IAEA, INDC(NDS)-0833, 2021). A site's number counts its element's sites in the structure's order.", "Spin–orbit coupling is left out, which can move the gradients at and beside Sn. In our tests it moved some heavy elements' by next to nothing, and Bi's in Bi₂Se₃ by over half.", "The gradients are those of the magnetic state, whose order, uneven filling of the orbitals or slight distortion can give a site a gradient or an asymmetry that the structure's symmetry forbids. Where it makes a site's atoms differ, the largest is given. An NQR line leaves out the hyperfine field of that order, which would split it.", "The remaining notes are on the crystal's structure and ground state.", "r²SCAN puts the magnetic metals Cr, Fe and Co too low in energy beside many of their compounds, so one that has been made can seem unstable, most of all where that element is among its competing phases. r²SCAN puts grey tin, the reference for Sn, about 0.1 eV per atom too far below white tin, the metal (against the real difference in Mehl et al., arXiv:2010.07168). So a metal's formation energy can be about 0.1 eV too high for each Sn atom, as our fit to measured intermetallics also finds, with a wide scatter. That changes its energy above the hull only where elemental Sn is a competing phase.", "r²SCAN can give a metal moments that are too large, or that the real one lacks, and can choose the wrong order."], "caution": "Some of these results are doubtful; see the notes after them.", "structure": {"cell": {"a": 5.29, "b": 9.184, "c": 4.507}, "sites": [["Fe", "4e", 0.25, 0.25, 0], ["Co", "2a", 0, 0, 0], ["Sn", "2b", 0.5, 0, 0], ["Sn", "4j", 0, 0.1674, 0.5]], "relaxed_in": "r²SCAN", "starting_structure": "a calculated one from the Open Quantum Materials Database"}, "values": {"sites": {"Fe": {"Vzz_1e21_V_per_m2": -3.61, "asymmetry": 0.54}, "Co": {"Vzz_1e21_V_per_m2": 1.11, "asymmetry": 0.77, "Vzz_axis": "along c", "isotope": "59Co", "quadrupole_coupling_size_MHz": 11.3, "highest_NQR_line_MHz": 2.26}, "Sn1": {"Vzz_1e21_V_per_m2": 39.5, "asymmetry": 0.1}, "Sn2": {"Vzz_1e21_V_per_m2": -19.9, "asymmetry": 0.03}}}, "ground_state": {"method": "r²SCAN", "program": "dft", "energy_above_hull_meV_per_atom": 167, "magnetic_order": "ferromagnetic"}, "notes_on_the_results": {"notes": ["By Löwdin's projections, Co's d orbitals hold 7.86 electrons, and dxy + dx²−y² − (dxz + dyz)/2 − dz² is −0.09, with z along the axis of Vzz. These counts move charge from anions to cations, so they compare only between sites with like neighbours, and to about 0.03 electron. A positive imbalance makes Vzz more positive, but uneven p orbitals, which aren't counted, often outweigh it.", "At Fe, Sn1 and Sn2, a coarser mesh of k-points may change the gradient by up to a quarter, or by 0.04 × 10²¹ V/m² where it is small."]}, "run_times": {"this_property": ["r²SCAN single point with electric field gradients, 2 runs (6 atoms, spin-polarised): 54 s (1,728 k-points) and 1.8 min (3,744 k-points) on 16 vCPUs (AMD EPYC).", "r²SCAN single point (6 atoms, 768 k-points, spin-polarised): 1.9 min on 4 vCPUs (AMD EPYC).", "Together these used 51 vCPU-minutes."]}}